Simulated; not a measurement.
{"formula": "Mg2TaNb3N6", "space_group": "C2/m", "property": "relaxed structure and formation energy", "method": {"name": "r²SCAN", "program": "dft", "known_error": "On compounds other than oxides and halides in our tests, it missed measured formation enthalpies by 0.06 eV per atom and volumes by 1.6% on average. Its competing phases and elements may have used any of our builds. Put on one zero, their energies agreed within 0.13 meV per atom in nine of ten, but about one magnetic run in fifty ended in another state."}, "notes": ["A learned potential took the relaxation's first steps, and DFT finished it. No distortion of lower symmetry was looked for, except any that an order of spins or orbitals brings, so the crystal may be unstable against one.", "The values with spin–orbit coupling rest on a further run, with no atom moved. All the others leave it out.", "The hull is built from a list of measured and predicted phases of these elements, in the same method. Most of those were relaxed by a learned potential and then loosely by DFT, which in a few left the potential's cell as it was.", "In our tests the cohesive energies of 22 transition metals missed by 0.4 eV per atom on average, and a compound carries its elements' errors in proportion.", "The states at the Fermi level are averaged over about 0.1 eV.", "A label such as Nb1 counts that element's sites, in the structure's order.", "The formation energy is relative to hcp Mg, bcc Ta, bcc Nb and N₂ molecules.", "Our list of phases has no other structure of this formula, so none was compared."], "structure": {"cell": {"a": 5.286, "b": 9.179, "c": 5.423, "beta": 108.66}, "sites": [["Mg", "4g", 0, 0.3349, 0], ["Ta", "2a", 0, 0, 0], ["Nb", "2d", 0, 0.5, 0.5], ["Nb", "4h", 0, 0.1839, 0.5], ["N", "4i", 0.2461, 0, 0.744], ["N", "8j", 0.2451, 0.1642, 0.2323]], "relaxed_in": "r²SCAN", "before_relaxation": {"source": "a calculated one from the Alexandria database", "space_group": "C2/m", "cell": {"a": 5.327, "b": 9.263, "c": 5.459, "beta": 108.75}, "sites": [["Mg", "4g", 0, 0.335, 0], ["Ta", "2a", 0, 0, 0], ["Nb", "2d", 0, 0.5, 0.5], ["Nb", "4h", 0, 0.1824, 0.5], ["N", "4i", 0.2463, 0, 0.7462], ["N", "8j", 0.2452, 0.1649, 0.2323]]}}, "values": {"formation_energy_eV_per_atom": -1.282, "energy_above_hull_meV_per_atom": 106, "cohesive_energy_eV_per_atom": 6.23, "band_gap_eV": 0.0, "states_at_fermi_level_per_eV_per_atom": 0.09, "unenhanced_sommerfeld_coefficient_mJ_per_K2_per_mol_of_atoms": 0.22, "density_g_per_cm3": 7.89, "volume_Å3_per_atom": 10.39, "magnetic_order": "none", "formation_energy_with_spin_orbit_eV_per_atom": -1.28, "band_gap_with_spin_orbit_eV": 0.0, "states_at_fermi_level_with_spin_orbit_per_eV_per_atom": 0.09, "dimensions_of_bonding": 3, "is_polar": false, "nearest_neighbours_Å": {"Mg–N": 2.12, "Ta–N": 2.12, "Nb–N": 2.15}, "neighbours": {"Mg": "6 N (2 at 2.12, 2 at 2.16 and 2 at 2.20 Å) [MgN₆ octahedron]", "Ta": "6 N (4 at 2.12 and 2 at 2.19 Å), 6 Mg (4 at 3.05 and 2 at 3.07 Å) and 6 Nb (2 at 3.12 and 4 at 3.19 Å) [TaN₆ octahedron]", "Nb1": "6 N (2 at 2.17 and 4 at 2.22 Å), 6 Nb (2 at 2.90 and 4 at 3.14 Å), 4 Mg at 3.11 Å and 2 Ta at 3.12 Å [NbN₆ octahedron, angles 85 to 95°]", "Nb2": "6 N (2 at 2.15, 2 at 2.24 and 2 at 2.28 Å), 6 Nb at 2.90 to 3.38 Å, 4 Mg (2 at 3.04 and 2 at 3.13 Å) and 2 Ta at 3.19 Å [NbN₆ octahedron, angles 84 to 99°]", "N1": "3 Nb (1 at 2.17 and 2 at 2.28 Å), 1 Ta at 2.19 Å and 2 Mg at 2.20 Å", "N2": "2 Mg at 2.12 and 2.16 Å, 1 Ta at 2.12 Å and 3 Nb (1 at 2.15, 1 at 2.22 and 1 at 2.24 Å)"}, "shortest_distances_of_other_pairs_Å": {"Mg–Mg": 3.03}, "lowest_mixture_of_other_formulas": [{"formula": "MgNb2N3", "space_group": "P6_3/mcm", "share_of_atoms": 0.75, "formation_energy_eV_per_atom": -1.381, "structure_is_from": "our own calculations"}, {"formula": "MgTa2N3", "space_group": "P6_3/mcm", "share_of_atoms": 0.25, "formation_energy_eV_per_atom": -1.404, "structure_is_from": "the Materials Project"}], "energy_above_that_mixture_meV_per_atom": 106}, "notes_on_the_results": {"notes": ["Through its 6 N, Mg shares edges with 3 Mg, 3 Ta and 6 Nb, and corners with 6 Nb. Through its 6 N, Ta shares edges with 6 Mg and 6 Nb, and corners with 6 Nb. Through its 6 N, each Nb shares edges with 4 Mg, 2 Ta and 6 Nb, and corners with 4 Mg and 2 Ta.", "No lower state came from starting with parallel spins.", "It has no gap, as the valence and conduction bands overlap, by at least 0.54 eV.", "With spin–orbit coupling it has no gap, as the valence and conduction bands overlap by at least 0.53 eV. Without it there is none, as they overlap by at least 0.54 eV. The two overlaps come from different k-points, so a change in them needn't all be the coupling's."]}, "run_times": {"relaxation_and_ground_state": ["The learned potential PET-MAD, first guess at the structure, which DFT may not use (12 atoms): 13 s on 4 vCPUs (Intel Xeon).", "r²SCAN single point, 2 runs (12 atoms): 13 s (294 k-points, light settings) and 15 s (80 k-points, spin-polarised) on 4 vCPUs (AMD EPYC).", "r²SCAN single point, 3 runs (12 atoms): from 7 s (294 k-points, spin-polarised, light settings) to 12 s (768 k-points) on 16 vCPUs (AMD EPYC), summing to 28 s.", "r²SCAN relaxation (12 atoms, 288 k-points, 6 steps): 11 s on 16 vCPUs (AMD EPYC).", "r²SCAN single point with band energies, 3 runs (12 atoms, 420 k-points): from 8 s (bands at 35 k-points) to 24 s (bands at 1,721 k-points) on 16 vCPUs (AMD EPYC), summing to 46 s.", "r²SCAN single point with density of states (12 atoms, 180 k-points, 1,440-point k-mesh for the density of states): 10 s on 16 vCPUs (AMD EPYC).", "r²SCAN+SOC single point with density of states (12 atoms, 180 k-points, 1,440-point k-mesh for the density of states): 37 s on 16 vCPUs (AMD EPYC).", "r²SCAN+SOC single point with band energies (12 atoms, 180 k-points, bands at 11 k-points): 13 s on 16 vCPUs (AMD EPYC).", "Together these used 41 vCPU-minutes."]}}